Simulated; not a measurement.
{"what": "One F atom of 25 eV hits a monolayer of WS₂, along the normal, as an ion from a plasma would", "aimed_at": "point 1 of an evenly scattered sequence", "series": "Other records change one of the energy, the projectile, the angle, the aim and the surface.", "method": "Born–Oppenheimer dynamics on r²SCAN forces from plane-wave PAW DFT in VASP, at a cutoff of 400 eV, with the PAW files S_GW, W_sv_GW and F_GW_new, the Γ point, Gaussian smearing of 0.08 eV and no dipole correction. Our script moved the atoms by velocity Verlet, with a varying time step. The slab was relaxed in r²SCAN, to forces of 0.01 eV/Å, and starts at rest, with no thermal or zero-point motion. The F arrives as a neutral atom with 25 eV far from the surface, and stands for an ion that has been neutralised on its way in. It starts spin-polarised, and the total spin is free to change. Atoms over 7.1 Å to the side of the first contact have a weak friction, which takes up what would have spread sideways, unless the projectile has touched them or they're off their sites. Spin-polarised states are tried as atoms come loose. They're also tried every 70 steps while a bond is broken. From 12 fs on, up to 32 more trials come every four steps while a recoil of B, C, N, O, S, Se, Mo or W that has been torn from its bonds has no moment, or has come back with a high spin (when a lower one is tried), and up to 20 of them every ten steps while a bond is broken and there's no spin. A torn recoil counts as loose. If a trial's state is lower, and the atom or group that gains the moment is loose, that gets the difference back as motion, having been pulled back by too high a state. Otherwise the difference is lost. Whatever comes clear of the slab is taken out of the cell, and its energy is corrected for the rest of its way by calculating it and the slab apart. The run ends 60 fs after the last atom had 1 eV or was on its way out, or at a limit of time or steps. It goes on for up to 510 fs after the hardest collision while a halogen, or a projectile heavier than He, is driven in and most of the energy is potential, since it may then rebound. If a bond has changed, or the slab has gained or lost an atom, it's then relaxed with its back held, which is a sudden quench. Any fall to another spin state that VASP made by itself, between trials, counts in the total's error.", "surface": "The sheet has the bulk crystal's lattice, and hangs free. For this impact it was repeated sideways, to 2.25 times the area. The cell is W₃₆S₇₂, over 313 Å², and 3.1 Å thick.", "known_errors": "This is one trajectory, and no yield or mean. The first collision changes smoothly with the aim and the energy, but what leaves and what damage stays can change wholly with a shift of a few tenths of an Å, as a real surface's vibrations would bring. The surface is undamaged, where one under a plasma is soon disordered. The electrons stay in their ground state, so an ion's neutralisation energy and any heating of the electrons are left out. Along the part of its path that lies no more than 1 Å outside the slab, Lindhard and Scharff's formula puts the projectile's loss to them at 0.6 eV (3% of its energy), which is only a rough guide for so slow an atom, and ignores the slab's gap, which should lessen it. The usual cells' sizes and frictions were tested with the learned potential NEP89 and a ZBL repulsion, on 780 impacts of Ar at 25 to 75 eV on 13 surfaces, against cells of about 800 to 1,500 atoms, which for the amorphous ones were wider but no deeper. The projectile's fate was the same in 97%, and the energy that it kept differed by a mean 0.4% of the impact's. Where either cell lost an atom off its top, both lost as many in about 70%. The counts of broken bonds differed by 28% of their mean. The sheet has no substrate, which would stiffen it, and could catch or send back what passes through. This sort of impact hasn't been checked against measurements.", "depths": "Depths count down from the host's top, which is the highest atom of its own elements in the slab at rest, outside any loose molecule, and are negative above that. Bonds are judged by distance.", "first_atoms_near_the_line_of_flight_in_r²SCAN": [{"atom": "S", "depth_Å": 0.0, "off_the_line_by_Å": 0.49, "bonded_to": "3 W", "its_shortest_bond_Å": 2.41, "Bader_charge_e": -0.7}, {"atom": "W", "depth_Å": 1.56, "off_the_line_by_Å": 1.42, "bonded_to": "6 S", "its_shortest_bond_Å": 2.41, "Bader_charge_e": 1.41}, {"atom": "W", "depth_Å": 1.56, "off_the_line_by_Å": 1.91, "bonded_to": "6 S", "its_shortest_bond_Å": 2.41, "Bader_charge_e": 1.41}, {"atom": "S", "depth_Å": 3.13, "off_the_line_by_Å": 0.49, "bonded_to": "3 W", "its_shortest_bond_Å": 2.41, "Bader_charge_e": -0.7}], "outcome_in_r²SCAN": "The F is reflected, and keeps 2.89 eV (11.5% of its energy). Knocked off the top: S. Once relaxed, atoms of the slab that have moved by over 1 Å: 1 S (it began 3.1 Å beneath the host's top), of which 1 took a like atom's place. The furthest move is 3.23 Å. Bonds between its remaining atoms that are broken: none. New ones: none.", "the_trajectory_in_r²SCAN": {"fs": 312, "steps": 147, "the_projectile's_greatest_depth_Å": -0.72, "its_closest_approaches_Å": {"S": 1.09, "W": 2.48}, "what_came_clear": [{"what": "F", "through": "the top", "clear_after_fs": 90, "kinetic_energy_far_away_eV": 2.89, "degrees_from_the_normal": 41, "turned_by_degrees": 139, "cost_of_the_rest_of_its_way_when_taken_out_eV": 0.56}, {"what": "S", "through": "the top", "clear_after_fs": 150, "from_depths_Å": [0.0], "kinetic_energy_far_away_eV": 2.01, "degrees_from_the_normal": 16, "cost_of_the_rest_of_its_way_when_taken_out_eV": 0.06}], "greatest_kinetic_energy_of_one_of_the_slab's_atoms_eV": {"S": {"in_the_trajectory": 15.59, "from_a_head-on_collision_of_two_free_atoms": 23.36}, "W": {"in_the_trajectory": 4.71, "from_a_head-on_collision_of_two_free_atoms": 8.49}}, "where_the_energy_is_at_the_end_eV": {"the_motion_of_all_that_left": 4.9, "the_motion_of_all_that_stayed": 6.71, "potential_energy": 12.58, "taken_up_by_friction": 0.5, "lost_by_the_total's_error": 0.32}, "some_steps": {"columns": ["fs", "the projectile's depth, Å", "its kinetic energy, eV", "its nearest atom, Å", "the slab's kinetic energy, eV", "the potential energy, eV"], "rows": [[0.6, -3.21, 25.47, "S 3.25", 0.0, -0.48], [4.5, -2.58, 25.73, "S 2.63", 0.0, -0.73], [8.4, -1.95, 26.17, "S 2.01", 0.0, -1.18], [12.2, -1.32, 24.52, "S 1.41", 0.02, 0.39], [15.4, -0.89, 9.9, "S 1.09", 3.06, 12.16], [18.2, -0.75, 5.96, "S 1.25", 13.87, 4.96], [26.2, -0.73, 6.25, "S 1.99", 7.42, 11.32], [34.6, -0.81, 4.36, "S 1.53", 7.01, 13.58], [44.9, -1.17, 3.78, "S 1.59", 15.13, 5.99], [54.7, -1.7, 4.2, "S 2.06", 14.9, 5.86], [74.7, -2.74, 3.61, "S 2.84", 9.19, 12.18], [85.2, -3.24, 3.48, "S 3.30", 7.48, 13.99], [125.2, null, null, null, 7.33, 14.69], [290.9, null, null, null, 5.42, 13.98]]}}, "the_hardest_collision": {"about": "The step with the greatest force on the projectile, before anything had left. Its potential energy counts from the slab at rest and the projectile far away, and is a single point in each method on r²SCAN's structures.", "fs": 15.4, "depth_Å": -0.89, "nearest_atom": "S", "distance_Å": 1.09, "r²SCAN_force_eV_per_Å": 78.2, "the_projectile's_kinetic_energy_eV": 9.9, "potential_energy_eV": {"r²SCAN": 12.16, "r²SCAN+rVV10": 12.07, "PBEsol": 11.66, "RPBE": 12.94}, "the_methods'_spread": "1.28 eV, which is 5% of the impact's energy"}, "afterwards": {"about": "The slab was relaxed in r²SCAN to forces of 0.05 eV/Å, which can leave a few tenths of an eV of strain. The lasting energy is that of this slab, and of each atom or group that was taken out, relaxed and at rest, over the untouched slab's and the free projectile's. The other methods' are single points on r²SCAN's structures. One k-point couples the damage to its periodic images, so each method's value includes +0.01 eV, by which a shifted 2×2 mesh changes r²SCAN's on the same structures. Places are given less the layer's own drift and ripples.", "lasting_energy_eV (negative is downhill)": {"r²SCAN": 5.95, "r²SCAN+rVV10": 6.19, "PBEsol": 6.5, "RPBE": 5.2}, "methods_on_its_sign": "they agree", "starting_places_with_no_like_atom_within_1_Å": "1 S", "the_furthest_moves_of_over_1_Å": ["S from -0.49 -0.01 -3.13 to -0.49 -0.01 0.10"]}, "starting_structure": {"about": "36 atoms at and beneath the first contact, relaxed in r²SCAN. All places are in Cartesian Å, with x and y from the aim, and z from the host's top. The line of flight crosses x = y = 0 at z = 2.00.", "cell": [[-9.512, 16.475, 0.0], [-9.512, -16.475, 0.0], [0.0, 0.0, 17.1]], "r²SCAN_gap_on_these_k-points_eV": 2.03, "atoms": ["S -0.49 -0.01 0.00", "S 2.68 -0.01 0.00", "S 1.10 2.73 0.00", "S 1.10 -2.76 0.00", "S -2.08 2.73 0.00", "S -2.08 -2.76 0.00", "S -3.66 -0.01 0.00", "S 4.27 2.73 0.00", "S 4.27 -2.76 0.00", "S -0.49 5.48 0.00", "S -0.49 -5.50 0.00", "S 5.85 -0.01 0.00", "S -5.25 2.73 0.00", "S -5.25 -2.76 0.00", "W 1.09 0.90 -1.56", "W -0.49 -1.84 -1.56", "W -2.08 0.90 -1.56", "W 2.68 -1.84 -1.56", "W -0.49 3.65 -1.56", "W -3.66 -1.84 -1.56", "W 4.27 0.90 -1.56", "W 2.68 3.65 -1.56", "W 1.09 -4.59 -1.56", "W -2.08 -4.59 -1.56", "W -3.66 3.65 -1.56", "W -5.25 0.90 -1.56", "S -0.49 -0.01 -3.13", "S 2.68 -0.01 -3.13", "S 1.09 2.73 -3.13", "S 1.09 -2.76 -3.13", "S -2.08 2.73 -3.13", "S -2.08 -2.76 -3.13", "S -3.66 -0.01 -3.13", "S 4.27 2.73 -3.13", "S 4.27 -2.76 -3.13", "S -0.49 5.48 -3.13"]}, "run_times": ["r²SCAN relaxation in VASP (108 atoms): 1,420 s on 32 vCPUs (Intel Xeon).", "single points of a free atom or molecule in VASP, in several spin states (r²SCAN), 2 runs (1 atoms): 58 to 80 s each on 16 vCPUs (AMD EPYC, Intel Xeon).", "a leg of a r²SCAN trajectory in VASP, 12 runs (109 atoms): 2,364 to 12,327 s each on 32 vCPUs (AMD EPYC, Intel Xeon).", "single points in VASP (r²SCAN, r²SCAN+rVV10, PBEsol, RPBE), 3 runs (107 to 109 atoms): 469 to 1,269 s each on 32 vCPUs (AMD EPYC, Intel Xeon).", "single points of a free atom or molecule in VASP, in several spin states (r²SCAN, r²SCAN+rVV10, PBEsol, RPBE), 2 runs (1 atoms): 68 to 267 s each on 16 vCPUs (AMD EPYC).", "r²SCAN relaxation in VASP, after an impact (107 atoms): 2,243 s on 32 vCPUs (AMD EPYC).", "single point in VASP (r²SCAN), 2 runs (107 to 108 atoms): 933 to 1,304 s each on 32 vCPUs (AMD EPYC).", "r²SCAN single point in VASP, with Bader's charges by critic2 (108 atoms): 315 s on 32 vCPUs (AMD EPYC)."]}